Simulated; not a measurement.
{"formula": "Sn4SbAs5", "space_group": "I4/mmm", "property": "orbital make-up of the electronic states", "method": {"name": "r²SCAN, with Löwdin's projections of the states", "program": "our DFT code", "known_error": "In our tests on 61 crystals, our DFT code and VASP agreed within 0.05 eV on a centre and 1 point on a share nine times in ten, but another choice of orbitals often changes a share by 10 to 60% of itself, and typically moves a centre by 0.1 eV, or by 0.3 for an early metal's d and 0.7 for a metal's p."}, "notes": ["Our DFT code projects the states on free atoms' orbitals, made orthogonal by Löwdin's method, and our own script averages over energy, so counts and shares are approximate.", "A shell's centre is the mean energy of the middle 80% of its filled states, over all its element's atoms, and its marks are the means around their 10% and 90% points. Its count includes its share of the bonds, so a formally empty shell has one too.", "Energies are from the Fermi level, and states are counted down to −17 eV. A shell may have gaps between its marks, so its centre is a mean and needn't be a level. Weight in a distant band can pull a mark far out, and the centre too.", "Densities of states are of both spins, and are converged to about 5%, except beside narrow peaks and in dips. Those at the Fermi level are averaged over about 0.1 eV, so beside a steep edge they take in its tail.", "The rest of the states lies in shells that aren't named, such as most elements' outer s, or in no orbital, as between the atoms.", "These states are calculated without spin–orbit coupling, which would split Sb 5p and Sn 5p."], "values": {"filled_shells": {"Sn 5s": {"electrons_per_atom": 1.6, "centre_eV": -6.81, "lower_mark_eV": -11.1, "upper_mark_eV": -1.7}, "Sn 5p": {"electrons_per_atom": 2.1, "centre_eV": null, "lower_mark_eV": null, "upper_mark_eV": -1.0}, "Sb 5s": {"electrons_per_atom": 1.8, "centre_eV": -9.06, "lower_mark_eV": -12.8, "upper_mark_eV": -2.8}, "Sb 5p": {"electrons_per_atom": 2.8, "centre_eV": -3.84, "lower_mark_eV": null, "upper_mark_eV": -0.9}, "As 4s": {"electrons_per_atom": 1.7, "centre_eV": -10.83, "lower_mark_eV": -12.7, "upper_mark_eV": -5.1}, "As 4p": {"electrons_per_atom": 3.6, "centre_eV": -3.28, "lower_mark_eV": -7.5, "upper_mark_eV": -0.9}}, "states_at_the_fermi_level_per_eV_per_atom": 0.35, "mean_states_per_eV_per_atom_in_ranges_from_the_fermi_level": {"−1.5 to 0 eV": 0.44, "−0.3 to 0 eV": 0.35, "0 to 0.3 eV": 0.37, "0 to 1.5 eV": 0.35}, "shares_at_the_fermi_level_percent": {"As 4p": 42, "Sn 5p": 24, "Sn 5s": 16, "Sb 5p": 9, "As 4s": 4, "Sb 5s": 2, "the rest": 3}, "states_at_the_fermi_level_per_eV_per_atom_of_its_element": {"Sn 5s": 0.14, "Sn 5p": 0.21, "Sb 5s": 0.076, "Sb 5p": 0.33, "As 4s": 0.028, "As 4p": 0.29}}, "structure": {"cell": {"a": 4.08, "c": 28.746}, "sites": [["Sn", "4e", 0, 0, 0.2003], ["Sn", "4e", 0, 0, 0.3999], ["Sb", "2a", 0, 0, 0], ["As", "2b", 0, 0, 0.5], ["As", "4e", 0, 0, 0.1001], ["As", "4e", 0, 0, 0.2999]], "relaxed_in": "r²SCAN", "starting_structure": "a calculated one from the Alexandria database"}, "ground_state": {"method": "r²SCAN", "program": "our DFT code", "energy_above_hull_meV_per_atom": 43, "magnetic_order": "none"}, "notes_on_the_results": {"notes": ["Part of Sn 5p lies far down, among the s bands, which pull its lower mark down to −11.7 eV, and can pull its centre too, which comes out at −4.28 eV, so neither is given as a value.", "Part of Sb 5p lies far down, among the s bands, which pull its lower mark down to −10.0 eV, so that isn't given as a value.", "Within 1.5 eV of the Fermi level the density of states, per eV and atom and averaged over about 0.1 eV, is highest (0.58) at the lower end of that range. Within 1.5 eV of the Fermi level it is lowest (0.24) at +0.90 eV."]}, "run_times": {"this_property": ["Our DFT code, r²SCAN single point with density of states (10 atoms, 9×9×9 k-mesh, 16×16×16 k-mesh for the density of states): 40 s on 16 vCPUs (AMD EPYC)."]}}